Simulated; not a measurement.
{"formula": "CoRuF6", "space_group": "R-3", "property": "a calculation that gave no result", "of": {"calculation": "a search for hops in a learned potential", "settings": {"ion": "F", "by": "interstitial"}}, "method": {"name": "a search for hops in a learned potential, for the crystal as relaxed in r²SCAN+U (U = 2.3 eV on Co)", "program": "UPET 0.3.1, and the DFT code"}, "notes": ["The remaining notes are on the crystal's structure and ground state.", "r²SCAN+U can choose the wrong magnetic order, or give one to a crystal that really has none."], "caution": "The crystal's structure or ground state is in some doubt; see the notes after the results.", "structure": {"cell": {"a": 5.019, "c": 13.707}, "sites": [["Co", "3a", 0, 0, 0], ["Ru", "3b", 0, 0, 0.5], ["F", "18f", 0.0125, 0.3645, 0.2487]], "relaxed_in": "r²SCAN+U (U = 2.3 eV on Co)", "starting_structure": "a calculated one, made by putting other elements into a structure from the Materials Project or the Crystallography Open Database and relaxing it with the learned potential PET-OMat"}, "ground_state": {"method": "r²SCAN+U", "program": "dft", "energy_above_hull_meV_per_atom": 0, "magnetic_order": "antiferromagnetic"}, "notes_on_the_results": {"notes": ["No barrier is given for interstitial F, since the search in the learned potential failed to reach the saddle of a hop that may decide the barrier. So DFT had no sound path to calculate. The search ran in the learned potential PET-OMat, in a supercell of 64 atoms that repeats every 10.0 Å, with the crystal's lattice held. The interstitial and its saddles were then relaxed again in a cell of 256 atoms (14.8 Å), whose energies are given. The potential has no notion of charge. The interstitial can rest in several forms. Form A is a pair of F atoms 2.26 Å apart that share one F site. Form B, which is as low, is at (0.01, 0.16, 0.36), with 1 Ru at 1.94 Å and 1 Co at 2.14 Å. Form C, which is as low, is a pair of F atoms 2.23 Å apart that share one F site. Form D, which is 0.02 eV higher, is at (0.33, 0.67, 0.02), with 1 Ru at 1.87 Å and 6 F at 2.27 to 2.46 Å. Energies are counted from the interstitial's lowest form. The interstitial's lowest hops are one from form B to form C, in which 2 atoms move together, by 1.36 and 0.78 Å, with its saddle at 0.02 eV; one from form B to form D, of 0.79 Å, at 0.02 eV; one from form C to form D, in which 2 atoms move together, by 0.82 and 0.78 Å, at 0.03 eV; one from form A to form C, in which 3 atoms move together, by 1.50, 0.85 and 0.82 Å, at 0.04 eV; one from form A to form D, in which 2 atoms move together, by 1.54 and 1.10 Å, at 0.06 eV. Of 40 candidate hops, 14 were followed to a saddle. As the potential relaxes them, without DFT, the hops that it followed to a saddle cross the crystal in the ab plane at 0.24 eV, which is at best an upper limit. That figure doesn't count as a value. Halfway along, and roughly relaxed by the potential in the smaller cell, 2 hops whose saddles weren't reached lie at 0.04 eV and 0.18 eV. The search broke down there, so that is no result. Every barrier, place, length and energy here, but the perfect crystal's, comes from structures that the learned potential relaxed and DFT didn't. Fixed settings of the search for hops, unless a run says otherwise: BFGS relaxes the defect's forms to 0.015 eV/Å or for 150 steps, whichever comes first. A band starts with 5 to 9 images between its ends, and has springs of 1 eV/Å² and the improved tangent. FIRE moves it to 0.3 eV/Å or for 25 steps, and then, with its top image climbing and looser limits for the others, to 0.04 eV/Å or for 80 steps. A band that passes a resting place is split there. A top image that hasn't settled is then moved on its own, by BFGS. A hop is given up if its ends relax to other places, if over 0.12 eV/Å is left on its top image, or if an atom jumps over 2.2 Å between images. In a larger cell BFGS relaxes each form and saddle to 0.01 eV/Å or for 110 steps, with a saddle kept from moving along its band. Any band still running 120 minutes into the search is stopped, and so is any relaxation at 180 minutes. Within one search, any second potential only recalculates the energies, with no atom moved, and its figures aren't given here.", "The remaining notes are on the crystal's structure and ground state.", "In its magnetic order, a distortion strains the crystal by up to 0.5% and shifts atoms by up to 0.03 Å, which is averaged out in the structure that is given.", "The crystal has moments on Ru, which has no U, and in our tests on such compounds the gap in r²SCAN+U was typically a third of HSE06's.", "The ground state leaves out spin–orbit coupling, which is strong on Ru, and can change or remove the moments, and with them the order and any gap."]}, "run_times": {"this_calculation": ["The learned potential PET-OMat, relaxations and nudged elastic bands for an interstitial's hops (65 atoms, at least 14 paths, minima and saddles relaxed again with 257 atoms): 14 min on 16 vCPUs (AMD EPYC)."]}}